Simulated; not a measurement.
{"formula": "C13H13BrO3", "space_group": "Cc", "property": "effective masses", "method": {"name": "r²SCAN+rVV10 without spin–orbit coupling or phonons, as the bare bands' conductivity masses, averaged over each edge's carriers at 300 K", "program": "The DFT code and BoltzTraP2 26.3.1"}, "notes": ["A carrier's mass is the harmonic mean over directions.", "The distance to the next band is the least at one k-point, among the states within 0.1 eV of the edge.", "A density-of-states mass gives the effective density of states at 300 K, and can lie under the conductivity mass where a band isn't parabolic.", "Coordinates of k are in the reciprocal axes of the conventional cell.", "The remaining notes are on the crystal's structure and ground state.", "In a crystal of molecules, the gap in r²SCAN+rVV10 was typically 35 to 45% narrower than by G₀W₀ in our tests."], "caution": "Some of these results are doubtful; see the notes after them.", "values": {"electron_mass_mₑ": 4.3, "electron_masses_by_direction_mₑ": {"at 5° from [101]": 2.9, "along b": 3.5, "at 20° from a": 15}, "electron_density_of_states_mass_mₑ": 4.4, "effective_density_of_conduction_states_at_300_K_per_cm3": 2.3e+20, "conduction_bottom_at": "Γ", "distance_to_the_next_conduction_band_eV": 0.02, "hole_mass_mₑ": 19, "hole_masses_by_direction_mₑ": {"at 9° from [10−1]": 16, "at 13° from [101]": 21, "along b": 22}, "hole_density_of_states_mass_mₑ": 12, "effective_density_of_valence_states_at_300_K_per_cm3": 1e+21, "valence_top_at": "near k = (0.45, 0, 0.27)", "distance_to_the_next_valence_band_eV": 0.0}, "structure": {"cell": {"a": 7.133, "b": 15.43, "c": 10.409, "beta": 102.6}, "sites": [["C", "4a", 0, 0.0305, 0], ["C", "4a", -0.0021, 0.3865, 0.9258], ["C", "4a", 0.0236, 0.1834, 0.2649], ["C", "4a", 0.0495, 0.3139, 0.8623], ["C", "4a", 0.1159, 0.4118, 0.0439], ["C", "4a", 0.1802, 0.1054, 0.8728], ["C", "4a", 0.2164, 0.2675, 0.9149], ["C", "4a", 0.2685, 0.1889, 0.8478], ["C", "4a", 0.2813, 0.3663, 0.1003], ["C", "4a", 0.3197, 0.1918, 0.7119], ["C", "4a", 0.331, 0.2945, 0.0344], ["C", "4a", 0.3617, 0.2787, 0.6578], ["C", "4a", 0.4766, 0.1761, 0.8277], ["H", "4a", 0.0447, 0.3861, 0.3538], ["H", "4a", 0.1069, 0.0209, 0.5221], ["H", "4a", 0.141, 0.1571, 0.2249], ["H", "4a", 0.2379, 0.3222, 0.6365], ["H", "4a", 0.2628, 0.1395, 0.6455], ["H", "4a", 0.3709, 0.3875, 0.1926], ["H", "4a", 0.3694, 0.0769, 0.3839], ["H", "4a", 0.408, 0.268, 0.5659], ["H", "4a", 0.3864, 0.4881, 0.4161], ["H", "4a", 0.441, 0.4562, 0.5857], ["H", "4a", 0.4621, 0.2594, 0.0749], ["H", "4a", 0.456, 0.2076, 0.2713], ["H", "4a", 0.4718, 0.3671, 0.822], ["O", "4a", 0.0884, 0.1101, 0.972], ["O", "4a", 0.1009, 0.2538, 0.3526], ["O", "4a", 0.1892, 0.0392, 0.8108], ["Br", "4a", 0.0505, 0.4882, 0.6323]], "relaxed_in": "r²SCAN+rVV10", "starting_structure": "a measured one from the Crystallography Open Database"}, "ground_state": {"method": "r²SCAN+rVV10", "program": "dft", "energy_above_hull_meV_per_atom": 243, "magnetic_order": "none"}, "notes_on_the_results": {"notes": ["HSE06 puts the valence top at Γ, so the holes' masses may differ from these."], "on_the_method": {"known_error": "We have no test on crystals of molecules or on bands as narrow as its electrons' and holes', whose masses depend strongly on the functional, and whose real carriers often hop as small polarons."}}, "run_times": {"this_property": ["r²SCAN+rVV10 single point with band energies, 6 runs (60 atoms, 24 k-points): from 17 s (bands at 1 k-point) to 1.9 min (bands at 320 k-points) on 16 vCPUs (Intel Xeon), summing to 6.1 min.", "BoltzTraP2, band interpolation and Boltzmann transport (60 atoms, 8 bands, 285 irreducible k-points): 3 s on 4 vCPUs (AMD EPYC).", "Together these used 98 vCPU-minutes."]}}